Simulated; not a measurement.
{"series": "Ions by the loss of NH3 from AlHₙ(NH3), in the gas", "what_changes": "the number of H ligands, n", "about": "These values are gathered from the members' own records, and the series may have further members that aren't given here. A pair of members is compared in the methods that have both. The methods disagree on it if two put it in opposite orders, each by more than any stated margin, and it's otherwise too close to tell if one is within that margin. Signs are counted likewise. A percentage is null where the mean size is within the margin. Agreement between methods doesn't show that they're right.", "quantities": [{"quantity": "the threshold at 0 K of dissociative ionisation, in eV", "methods_and_checks": ["A threshold is the least energy that an electron has to bring for the parts at rest, with no barrier or resonance calculated, and a negative one means that the step gives out energy. Single points in PySCF, in a triple-zeta basis with diffuse functions (quadruple zeta for CCSD(T)), on ωB97X-D3(BJ) structures, with a shared spin–orbit shift and, unless the value is vertical, zero-point energy. A member may never have been made. Each ion has the lowest form that any start reached. Other isomers weren't searched for, and may lie lower. The check that follows covers only the members that are marked as within it. On 16 measured thresholds of dissociative ionisation (of halomethanes, three hydrides and three carbonyls), ωB97M-V is off by a mean of 0.25 eV (2.1%), which passes the limit of 3% that was set beforehand, as do its trends."], "members": [{"member": "e⁻ + Al(NH3) → Al⁺ + NH3 + 2 e⁻", "note": "Al(NH3) keeps 1 imaginary mode, of up to 103i cm⁻¹, which pushing the atoms that way didn't remove.", "ωB97M-V": 6.11, "PBE0-D3(BJ)": 6.66, "r²SCAN-D4": 6.72, "B2GP-PLYP-D3(BJ)": 6.35, "CCSD(T)": 6.45}, {"member": "e⁻ + AlH(NH3) → AlH⁺ + NH3 + 2 e⁻", "ωB97M-V": 8.69, "PBE0-D3(BJ)": 8.71, "r²SCAN-D4": 8.62, "B2GP-PLYP-D3(BJ)": 8.6, "CCSD(T)": 8.8}, {"member": "e⁻ + AlH2(NH3) → AlH2⁺ + NH3 + 2 e⁻", "ωB97M-V": 7.89, "PBE0-D3(BJ)": 8.23, "r²SCAN-D4": 8.32, "B2GP-PLYP-D3(BJ)": 8.01, "CCSD(T)": 8.08}, {"member": "e⁻ + AlH3(NH3) → AlH3⁺ + NH3 + 2 e⁻", "ωB97M-V": 11.49, "PBE0-D3(BJ)": 11.39, "r²SCAN-D4": 11.36, "B2GP-PLYP-D3(BJ)": 11.44, "CCSD(T)": 11.59}], "agreement": {"margin": 0.05, "all methods": {"on_each_member's_sign": {"agree": 4, "disagree": 0}, "on_each_pair's_order": {"agree": 6, "disagree": 0}}, "PBE0-D3(BJ) against ωB97M-V": {"on_each_member's_sign": {"agree": 4, "disagree": 0}, "on_each_pair's_order": {"agree": 6, "disagree": 0}, "mean_difference": 0.203, "mean_absolute_difference_as_percent_of_the_mean_size": 3.0, "mean_absolute_difference_in_changes_between_members_as_percent_of_their_mean_size": 13.4}, "r²SCAN-D4 against ωB97M-V": {"on_each_member's_sign": {"agree": 4, "disagree": 0}, "on_each_pair's_order": {"agree": 6, "disagree": 0}, "mean_difference": 0.21, "mean_absolute_difference_as_percent_of_the_mean_size": 3.6, "mean_absolute_difference_in_changes_between_members_as_percent_of_their_mean_size": 16.1}, "B2GP-PLYP-D3(BJ) against ωB97M-V": {"on_each_member's_sign": {"agree": 4, "disagree": 0}, "on_each_pair's_order": {"agree": 6, "disagree": 0}, "mean_difference": 0.055, "mean_absolute_difference_as_percent_of_the_mean_size": 1.5, "mean_absolute_difference_in_changes_between_members_as_percent_of_their_mean_size": 6.8}, "CCSD(T) against ωB97M-V": {"on_each_member's_sign": {"agree": 4, "disagree": 0}, "on_each_pair's_order": {"agree": 6, "disagree": 0}, "mean_difference": 0.185, "mean_absolute_difference_as_percent_of_the_mean_size": 2.2, "mean_absolute_difference_in_changes_between_members_as_percent_of_their_mean_size": 4.7}}}, {"quantity": "the threshold at 0 K of dissociative attachment, with the electron on what remains, in eV", "methods_and_checks": ["A threshold is the least energy that an electron has to bring for the parts at rest, with no barrier or resonance calculated, and a negative one means that the step gives out energy. Single points in PySCF, in a triple-zeta basis with diffuse functions (quadruple zeta for CCSD(T)), on ωB97X-D3(BJ) structures, with a shared spin–orbit shift and, unless the value is vertical, zero-point energy. A member may never have been made. Each ion has the lowest form that any start reached. Other isomers weren't searched for, and may lie lower. Thresholds of attachment aren't checked against measurements."], "members": [{"member": "e⁻ + Al(NH3) → Al⁻ + NH3", "note": "Al(NH3) keeps 1 imaginary mode, of up to 103i cm⁻¹, which pushing the atoms that way didn't remove.", "ωB97M-V": 0.13, "PBE0-D3(BJ)": 0.07, "r²SCAN-D4": -0.02, "B2GP-PLYP-D3(BJ)": 0.17, "CCSD(T)": 0.05}, {"member": "e⁻ + AlH(NH3) → AlH⁻ + NH3", "ωB97M-V": 0.43, "PBE0-D3(BJ)": 0.26, "r²SCAN-D4": 0.18, "B2GP-PLYP-D3(BJ)": 0.38, "CCSD(T)": 0.31}, {"member": "e⁻ + AlH2(NH3) → AlH2⁻ + NH3", "ωB97M-V": -0.19, "PBE0-D3(BJ)": 0.02, "r²SCAN-D4": 0.1, "B2GP-PLYP-D3(BJ)": 0.02, "CCSD(T)": -0.13}, {"member": "e⁻ + AlH3(NH3) → AlH3⁻ + NH3", "ωB97M-V": 0.86, "PBE0-D3(BJ)": 0.67, "r²SCAN-D4": 0.62, "B2GP-PLYP-D3(BJ)": 0.84, "CCSD(T)": 0.76}], "agreement": {"margin": 0.05, "all methods": {"on_each_member's_sign": {"agree": 2, "disagree": 1, "too_close_to_tell": 1}, "on_each_pair's_order": {"agree": 5, "disagree": 1}}, "PBE0-D3(BJ) against ωB97M-V": {"on_each_member's_sign": {"agree": 3, "disagree": 0, "too_close_to_tell": 1}, "on_each_pair's_order": {"agree": 5, "disagree": 0, "too_close_to_tell": 1}, "mean_difference": -0.0525, "mean_absolute_difference_as_percent_of_the_mean_size": 39.1, "mean_absolute_difference_in_changes_between_members_as_percent_of_their_mean_size": 38.0}, "r²SCAN-D4 against ωB97M-V": {"on_each_member's_sign": {"agree": 2, "disagree": 1, "too_close_to_tell": 1}, "on_each_pair's_order": {"agree": 5, "disagree": 1}, "mean_difference": -0.0875, "mean_absolute_difference_as_percent_of_the_mean_size": 57.8, "mean_absolute_difference_in_changes_between_members_as_percent_of_their_mean_size": 49.6}, "B2GP-PLYP-D3(BJ) against ωB97M-V": {"on_each_member's_sign": {"agree": 3, "disagree": 0, "too_close_to_tell": 1}, "on_each_pair's_order": {"agree": 6, "disagree": 0}, "mean_difference": 0.045, "mean_absolute_difference_as_percent_of_the_mean_size": 19.9, "mean_absolute_difference_in_changes_between_members_as_percent_of_their_mean_size": 24.3}, "CCSD(T) against ωB97M-V": {"on_each_member's_sign": {"agree": 3, "disagree": 0, "too_close_to_tell": 1}, "on_each_pair's_order": {"agree": 6, "disagree": 0}, "mean_difference": -0.06, "mean_absolute_difference_as_percent_of_the_mean_size": 22.4, "mean_absolute_difference_in_changes_between_members_as_percent_of_their_mean_size": 16.2}}}]}